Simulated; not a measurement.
{"formula": "CdRuCl6", "space_group": "C2/m", "property": "effective masses", "method": {"name": "r²SCAN+rVV10 without spin–orbit coupling or phonons, as the bare bands' conductivity masses, averaged over each edge's carriers at 300 K", "program": "The DFT code and BoltzTraP2 26.3.1"}, "notes": ["A carrier's mass is the harmonic mean over directions.", "The distance to the next band is the least at one k-point, among the states within 0.1 eV of the edge.", "The moments are held in their order, which a real crystal may have lost at 300 K. Another order, even of nearly the same energy, can halve or double a heavy mass.", "The remaining notes are on the crystal's structure and ground state.", "Without a U, the gap in r²SCAN+rVV10 of a compound with moments on an open d shell can be several times too narrow.", "r²SCAN+rVV10 can choose the wrong magnetic order, or give one to a crystal that really has none."], "caution": "Some of these results are doubtful; see the notes after them.", "structure": {"cell": {"a": 7.545, "b": 9.776, "c": 6.49, "beta": 109.89}, "sites": [["Cd", "2a", 0, 0, 0], ["Ru", "2c", 0, 0, 0.5], ["Cl", "4i", 0.2644, 0, 0.3921], ["Cl", "8j", 0.132, 0.1668, 0.7671]], "relaxed_in": "r²SCAN+rVV10", "starting_structure": "a calculated one from the Alexandria database"}, "values": {"electron_mass_mₑ": 11, "electron_masses_by_direction_mₑ": {"along c": 8.6, "along b": 12, "normal to the bc plane": 13}, "electron_density_of_states_mass_mₑ": 10, "effective_density_of_conduction_states_at_300_K_per_cm3": 8.5e+20, "distance_to_the_next_conduction_band_of_its_spin_eV": 0.0, "hole_mass_mₑ": 9.2, "hole_masses_by_direction_mₑ": {"at 17° from c": 5.2, "at 17° from the normal to the bc plane": 11, "along b": 23}, "hole_density_of_states_mass_mₑ": 9.8, "effective_density_of_valence_states_at_300_K_per_cm3": 7.7e+20, "distance_to_the_next_valence_band_of_its_spin_eV": 0.58}, "ground_state": {"method": "r²SCAN+rVV10", "program": "dft", "energy_above_hull_meV_per_atom": 75, "magnetic_order": "antiferromagnetic"}, "notes_on_the_results": {"notes": ["The gap of these bands, 0.69 eV, is well under HSE06's, 2.05, so their edges may be other states than the real ones, or have other shapes.", "The magnetic cell is twice as large as the crystal's primitive cell. That folds the bands, so the next band can be the same one, brought from another wavevector.", "The remaining notes are on the crystal's structure and ground state.", "The ground state leaves out spin–orbit coupling, which is strong on Ru, and can change or remove the moments, and with them the order and any gap."], "on_the_method": {"known_error": "We have no test on magnets or on bands as narrow as its electrons' and holes', whose masses depend strongly on the functional, and whose real carriers often hop as small polarons."}}, "run_times": {"this_property": ["r²SCAN+rVV10 single point with band energies, 4 runs (16 atoms, 96 k-points, spin-polarised): from 43 s (bands at 44 k-points) to 80 s (bands at 320 k-points) on 16 vCPUs (Intel Xeon), summing to 4.1 min.", "BoltzTraP2, band interpolation and Boltzmann transport (16 atoms, 6 bands, 178 irreducible k-points): 4 s on 4 vCPUs (AMD EPYC).", "Together these used 66 vCPU-minutes."]}}